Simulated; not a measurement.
{"formula": "Cr4CoIr3", "space_group": "I4/mmm", "property": "Mössbauer parameters", "of": {"nucleus": "193Ir"}, "method": {"name": "r²SCAN", "program": "dft", "known_error": "These runs use the DFT code's usual PAW data, as the ground state did."}, "notes": ["The hyperfine field rests on the calculated magnetic order, leaves out its orbital and dipolar parts, which can be as large, and isn't given as a value. It has hardly been tested at this nucleus, and may be several times off.", "Spin–orbit coupling is left out, which can move the gradients at and beside Ir. In our tests it moved some heavy elements' by next to nothing, and Bi's in Bi₂Se₃ by over half.", "The gradients are those of the magnetic state, whose order, uneven filling of the orbitals or slight distortion can give a site a gradient or an asymmetry that the structure's symmetry forbids.", "Where the asymmetry is near 1, the signs and Vzz's axis say little.", "The remaining notes are on the crystal's structure and ground state.", "r²SCAN puts the magnetic metals Cr, Fe and Co too low in energy beside many of their compounds, so one that has been made can seem unstable, most of all where that element is among its competing phases.", "r²SCAN can give a metal moments that are too large, or that the real one lacks, and can choose the wrong order.", "r²SCAN's large moments on Cr made several metals' volumes over 5% too large in our tests."], "caution": "Some of these results are doubtful; see the notes after them.", "structure": {"cell": {"a": 3.772, "c": 14.788}, "sites": [["Cr", "8g", 0, 0.5, 0.1225], ["Co", "2a", 0, 0, 0], ["Ir", "2b", 0, 0, 0.5], ["Ir", "4e", 0, 0, 0.2494]], "relaxed_in": "r²SCAN", "starting_structure": "a calculated one from the Alexandria database"}, "values": {"sites": {"Ir1": {"isomer_shift_mm_per_s": 1.58, "quadrupole_splitting_mm_per_s": -0.25, "Vzz_1e21_V_per_m2": -1.44, "asymmetry": 0.96, "Vzz_axis": "at right angles to c", "contact_hyperfine_field_T": null}, "Ir2": {"isomer_shift_mm_per_s": 1.25, "quadrupole_splitting_mm_per_s": 0.82, "Vzz_1e21_V_per_m2": 5.26, "asymmetry": 0.23, "Vzz_axis": "along c", "contact_hyperfine_field_T": null}}, "mean_isomer_shift_mm_per_s": 1.36}, "ground_state": {"method": "r²SCAN", "program": "dft", "energy_above_hull_meV_per_atom": 72, "magnetic_order": "antiferromagnetic"}, "notes_on_the_results": {"notes": ["The parameters are for atoms at rest. Velocities are for the γ ray of 73 keV. The splitting has the sign of eQVzz, for the ground level's tabulated quadrupole moment Q of +751 mb (Stone, IAEA, INDC(NDS)-0833, 2021). A site's number counts its element's sites in the structure's order.", "At Ir1, a coarser mesh of k-points changes the quadrupole splitting by 0.02 mm/s.", "At Ir1 the calculation gives a contact hyperfine field of size 12.2 T.", "At Ir2 the calculation gives a contact hyperfine field of size 1.4 T.", "By Löwdin's projections in the DFT code, Ir1's d orbitals hold 7.99 electrons, and dxy + dx²−y² − (dxz + dyz)/2 − dz² is +0.02, with z along the axis of Vzz; Ir2's d orbitals hold 7.94 electrons, and dxy + dx²−y² − (dxz + dyz)/2 − dz² is −0.08, with z along the axis of Vzz. These counts move charge from anions to cations, so they compare only between sites with like neighbours, and to about 0.03 electron. A positive imbalance makes Vzz more positive, but uneven p orbitals, which aren't counted, often outweigh it.", "The isomer shift is against Ir metal, from the density at the nucleus by a straight line that is fitted to the measured shifts of 7 sites. So few sites make the known error itself unsure, and five of them are complex ions, which we calculated in salts of our own choice.", "The remaining notes are on the crystal's structure and ground state.", "In its magnetic order, a distortion shifts atoms by up to 0.01 Å, which is averaged out in the structure that is given."]}, "run_times": {"this_property": ["r²SCAN single point with electric field gradients (16 atoms, 864 k-points, spin-polarised): 6.7 min on 16 vCPUs (Intel Xeon).", "r²SCAN single point with electric field gradients on a coarser k-mesh as a check (16 atoms, 462 k-points, spin-polarised): 1.8 min on 16 vCPUs (Intel Xeon).", "r²SCAN single point (16 atoms, 462 k-points, spin-polarised): 55 s on 16 vCPUs (AMD EPYC).", "Together these used 2.5 vCPU-hours."]}}